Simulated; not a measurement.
{"material": "amorphous SiO₂/largely crystalline HfO₂ with an oxide layer of 75% Al and 25% Te", "family": "dipole layers between amorphous silica and largely crystalline hafnia", "design": {"dopant": "Al", "codopant": "Te", "share": 25}, "added_cations_1e14_per_cm2": {"Al": 5.44, "Te": 1.81}, "method": "Learned potentials made this structure. NEP89 quenched the two films, and PET-MAD relaxed them, and then, with every mass set to 25 u, melted the middle of the stack at 5000 K, held it at 3200 K for 4.5 ps, cooled it to 1400 K in 9 ps and then to 100 K, and relaxed it. r²SCAN at 500 eV (PAW, Γ point, dipole correction) then relaxed it for up to 12 steps, towards 0.12 eV/Å. Atoms tagged 0 stayed where the potentials put them, and those tagged 2 moved as one body. The undoped stacks' and crystalline oxides' values were calculated beforehand in the DFT code, with the same PAW files. A threshold shift is the vacuum step of a blank, which is the same stack with a layer of HfO₂, less this stack's.", "check_against_measurements": "This method missed its check: for six elements, differences between mean shifts were 0.32 V off, where 0.25 was allowed and predicting no change gives 0.44. That supports a large change's direction, and not its size. The other quantities are unchecked. Measured with Al alone, in other stacks: +40 mV for each 10¹⁴/cm² (Suarez-Segovia et al., IEEE Electron Device Letters), and +0.12 V for 0.56 nm of its oxide (Zheng et al., IEEE Transactions on Electron Devices, 2022). No measured shift was compared for Te.", "limits": "There is no silicon channel, gate metal or fixed charge, and the layer was put at the interface by hand. The potentials have no explicit long-range electrostatics. PET-MAD's energies favour large dipoles more than r²SCAN's do, so it probably exaggerates differences between layers. The slab's free faces can set its gap. The melt's height is fixed by an assumed volume for each oxide, which the added thickness mostly repeats.", "note": "This is one small glass. Its step scatters from glass to glass by 0.6 to 1.2 V, depending on the layer, so only the mean of many is a prediction. A state's shares are as the DFT code divides it among the atoms, and another division would give other shares.", "zero_of_the_shifts": "The blank only adds HfO₂ to HfO₂, which should shift nothing, yet its vacuum step lies 0.26 ± 0.05 V from that of the stack with no layer, for an unknown cause. So the zero of these shifts is unsure by about that much, and those from the blank were mostly more negative than the measured ones. This layer's mean shift is negative from the blank and positive from the stack with no layer, so the calculation doesn't show which way it moves a threshold.", "threshold_shift_of_all_cells_V": {"mean": -0.056, "standard_error": 0.079, "cells": 127, "mean_from_the_stack_with_no_layer": 0.21}, "r2SCAN": {"vacuum_step_hafnia_less_silica_eV": -0.118, "slab_gap_eV": 4.019, "highest_filled_state_shares": {"O": 0.93, "Si": 0.01, "Hf": 0.02, "Al": 0.01, "Te": 0.03}, "lowest_empty_state_shares": {"O": 0.66, "Si": 0.32, "Hf": 0.0, "Al": 0.0, "Te": 0.02}, "threshold_shift_V": -0.984, "largest_force_left_eV_per_angstrom": 0.102, "dopants": {"Al": {"effective_coordination_number": 4.26, "oxygen_bond_angstrom": 1.811, "share_of_its_oxygens_on_Si": 0.25, "share_of_its_oxygens_on_Hf": 0.6}, "Te": {"effective_coordination_number": 3.55, "oxygen_bond_angstrom": 1.935, "share_of_its_oxygens_on_Si": 0.5, "share_of_its_oxygens_on_Hf": 0.38}}, "Si_O_Si_bridges": 42, "oxygens_on_one_Si": 11, "O_O_bonds": 0}, "structure_from_the_learned_potentials": {"cell_angstrom": [10.5, 10.5, 29.0], "elements": "O Si O Si O O Si Si O Si O Si O O O O Si O O O O Si Si O O O Si O O O O O Si O O O O Si O O O O Si O O Si Si Si O O O Si O O Si O O O O O O Si Si O O O O O Si Si Si Si O O O O O Hf O Hf O Hf O O O O Hf O O O Hf O O O Hf Hf O O O O O Hf O O O Hf O O O O O Hf Hf Hf Hf Hf Hf O O Hf O O O O Hf Hf O Hf O O Hf O Hf O O O O Hf Hf Hf O O O O Al Al Al O O Al O O O Al Al Te O O O O O O Te O O", "tags": "110001111000001110101000011001101010100010010100000011001001111111111100121211121111221212211211111221221222122112122122212212122222111122121211111111111111111111111", "positions_angstrom": [[10.109, 0.697, 12.371], [7.569, 2.797, 11.219], [5.775, 4.204, 5.672], [0.482, 7.724, 6.316], [7.397, 4.171, 7.682], [2.612, 4.127, 10.212], [6.863, 10.368, 11.721], [10.198, 6.342, 16.504], [6.89, 3.938, 12.092], [7.151, 4.893, 6.236], [1.87, 5.605, 8.551], [2.647, 4.184, 8.561], [4.549, 8.046, 6.574], [10.038, 4.964, 7.547], [6.903, 2.709, 9.749], [6.076, 6.165, 11.3], [5.984, 7.08, 9.997], [0.224, 9.252, 5.771], [7.515, 7.655, 9.827], [6.677, 8.81, 7.686], [7.511, 1.358, 11.902], [1.114, 0.074, 6.224], [10.056, 5.0, 5.916], [2.691, 8.866, 8.477], [0.391, 0.531, 7.592], [0.027, 7.563, 12.524], [1.884, 5.488, 10.769], [0.072, 7.45, 7.891], [1.223, 1.496, 5.443], [0.126, 5.946, 10.204], [1.076, 2.459, 11.888], [8.544, 4.627, 5.412], [3.19, 8.364, 10.02], [0.797, 4.043, 5.436], [1.105, 5.27, 12.185], [3.434, 2.932, 5.727], [6.874, 10.134, 10.08], [5.918, 7.465, 7.205], [4.088, 4.281, 7.826], [10.306, 6.548, 5.434], [2.0, 8.506, 14.035], [8.363, 1.619, 7.777], [0.286, 5.98, 8.572], [0.723, 1.673, 14.608], [2.669, 10.062, 6.277], [7.078, 5.502, 12.425], [9.507, 0.617, 8.4], [7.537, 9.067, 9.032], [5.611, 6.534, 8.497], [2.092, 7.518, 6.264], [8.942, 9.605, 8.504], [4.738, 3.371, 6.63], [9.162, 3.137, 11.15], [10.039, 1.181, 9.798], [7.131, 2.637, 8.167], [1.788, 3.089, 7.689], [8.682, 5.773, 12.122], [5.706, 2.26, 7.4], [6.842, 6.506, 6.268], [6.606, 5.842, 13.903], [5.442, 0.127, 12.505], [0.978, 1.291, 13.099], [0.427, 8.109, 14.041], [4.814, 8.207, 10.179], [2.669, 6.864, 10.575], [0.76, 5.552, 17.489], [7.94, 7.94, 15.145], [2.678, 9.384, 11.123], [10.191, 1.876, 11.227], [10.205, 6.136, 11.936], [1.808, 2.898, 6.052], [3.081, 8.616, 6.911], [5.261, 2.638, 13.665], [1.936, 8.964, 23.584], [9.24, 0.189, 16.552], [5.437, 8.962, 23.58], [5.39, 2.714, 19.712], [0.014, 6.656, 19.45], [5.307, 7.943, 16.272], [3.687, 2.564, 23.147], [2.011, 2.621, 19.731], [3.774, 1.498, 19.476], [7.288, 0.291, 14.677], [1.68, 7.807, 19.76], [3.69, 4.034, 21.756], [7.189, 4.033, 21.765], [5.439, 4.244, 18.236], [1.945, 6.521, 23.529], [5.365, 7.866, 19.506], [0.186, 4.037, 21.768], [7.186, 2.56, 23.151], [8.828, 2.521, 16.161], [5.455, 0.149, 19.905], [8.936, 6.52, 23.536], [3.563, 6.791, 19.449], [0.412, 1.405, 19.255], [0.456, 9.988, 18.335], [7.025, 0.267, 17.796], [1.787, 5.29, 19.898], [1.94, 3.712, 23.576], [7.191, 1.308, 21.565], [5.325, 9.11, 17.885], [3.695, 6.562, 21.57], [0.179, 1.311, 21.57], [6.758, 5.771, 17.814], [5.439, 5.151, 22.053], [0.184, 9.282, 21.771], [7.19, 6.56, 21.574], [5.702, 1.68, 16.018], [3.685, 9.282, 21.764], [8.935, 3.711, 23.584], [6.733, 6.647, 15.892], [1.932, 4.009, 18.252], [3.688, 7.813, 23.157], [3.708, 1.522, 16.21], [0.186, 7.816, 23.164], [8.937, 5.152, 22.06], [2.168, 0.117, 19.936], [5.438, 1.268, 23.516], [7.187, 7.812, 23.161], [3.686, 1.307, 21.565], [8.936, 0.528, 19.675], [7.189, 9.28, 21.766], [5.438, 6.518, 23.53], [8.947, 9.425, 18.136], [0.185, 2.564, 23.154], [3.912, 0.29, 17.794], [5.438, 10.396, 22.047], [0.189, 6.563, 21.579], [8.935, 8.963, 23.588], [1.935, 10.399, 22.053], [5.434, 3.71, 23.577], [7.231, 6.853, 19.467], [5.451, 5.388, 19.946], [4.127, 0.122, 14.747], [10.151, 3.21, 18.566], [1.935, 1.272, 23.521], [8.935, 10.4, 22.054], [7.01, 1.482, 19.456], [1.94, 5.153, 22.054], [5.497, 4.644, 16.006], [8.933, 1.269, 23.528], [1.266, 1.843, 17.23], [7.29, 8.255, 17.925], [1.973, 9.252, 18.811], [7.575, 1.13, 16.247], [10.37, 1.514, 16.096], [2.399, 0.548, 12.948], [0.248, 6.814, 15.056], [5.674, 0.955, 14.168], [3.36, 8.395, 18.131], [7.688, 9.23, 12.476], [3.738, 2.886, 17.849], [8.255, 9.342, 14.15], [8.826, 3.752, 17.46], [4.524, 4.188, 14.416], [9.018, 8.079, 19.8], [9.973, 7.606, 17.518], [7.332, 3.15, 18.245], [3.595, 5.34, 18.075], [10.009, 9.359, 14.318], [8.877, 5.488, 19.868], [3.411, 9.478, 13.081], [8.933, 5.309, 16.482], [3.118, 3.271, 15.3]]}, "structure_after_r2SCAN": {"cell_angstrom": [10.5, 10.5, 29.0], "elements": "O Si O Si O O Si Si O Si O Si O O O O Si O O O O Si Si O O O Si O O O O O Si O O O O Si O O O O Si O O Si Si Si O O O Si O O Si O O O O O O Si Si O O O O O Si Si Si Si O O O O O Hf O Hf O Hf O O O O Hf O O O Hf O O O Hf Hf O O O O O Hf O O O Hf O O O O O Hf Hf Hf Hf Hf Hf O O Hf O O O O Hf Hf O Hf O O Hf O Hf O O O O Hf Hf Hf O O O O Al Al Al O O Al O O O Al Al Te O O O O O O Te O O", "tags": "110001111000001110101000011001101010100010010100000011001001111111111100121211121111221212211211111221221222122112122122212212122222111122121211111111111111111111111", "positions_angstrom": [[10.079, 0.678, 12.306], [7.503, 2.771, 11.231], [5.775, 4.204, 5.672], [0.482, 7.724, 6.316], [7.397, 4.171, 7.682], [2.599, 4.113, 10.21], [6.755, 10.345, 11.695], [10.055, 6.255, 16.335], [6.85, 3.909, 12.125], [7.151, 4.893, 6.236], [1.87, 5.605, 8.551], [2.647, 4.184, 8.561], [4.549, 8.046, 6.574], [10.038, 4.964, 7.547], [6.871, 2.715, 9.742], [6.075, 6.106, 11.239], [5.98, 7.083, 9.993], [0.224, 9.252, 5.771], [7.514, 7.653, 9.817], [6.677, 8.81, 7.686], [7.413, 1.329, 11.892], [1.114, 0.074, 6.224], [10.056, 5.0, 5.916], [2.691, 8.866, 8.477], [0.391, 0.531, 7.592], [-0.016, 7.607, 12.402], [1.886, 5.468, 10.798], [0.072, 7.45, 7.891], [1.223, 1.496, 5.443], [0.106, 5.92, 10.192], [1.023, 2.482, 11.864], [8.544, 4.627, 5.412], [3.176, 8.344, 10.015], [0.797, 4.043, 5.436], [1.076, 5.281, 12.196], [3.434, 2.932, 5.727], [6.834, 10.133, 10.046], [5.918, 7.465, 7.205], [4.088, 4.281, 7.826], [10.306, 6.548, 5.434], [1.872, 8.547, 14.017], [8.363, 1.619, 7.777], [0.286, 5.98, 8.572], [0.699, 1.584, 14.544], [2.669, 10.062, 6.277], [7.05, 5.481, 12.406], [9.507, 0.617, 8.4], [7.537, 9.067, 9.032], [5.611, 6.534, 8.497], [2.092, 7.518, 6.264], [8.942, 9.605, 8.504], [4.738, 3.371, 6.63], [9.092, 3.118, 11.149], [10.045, 1.22, 9.767], [7.131, 2.637, 8.167], [1.788, 3.089, 7.689], [8.664, 5.741, 12.122], [5.706, 2.26, 7.4], [6.842, 6.506, 6.268], [6.531, 5.881, 13.842], [5.311, 0.084, 12.437], [0.957, 1.263, 13.02], [0.31, 8.119, 13.953], [4.801, 8.198, 10.18], [2.683, 6.829, 10.574], [0.621, 5.461, 17.304], [7.815, 7.954, 15.134], [2.606, 9.351, 11.088], [10.145, 1.889, 11.209], [10.174, 6.138, 11.91], [1.808, 2.898, 6.052], [3.081, 8.616, 6.911], [5.06, 2.577, 13.509], [1.745, 8.819, 23.413], [9.054, 0.169, 16.466], [5.245, 8.817, 23.409], [5.219, 2.583, 19.515], [-0.178, 6.551, 19.296], [5.114, 7.855, 16.119], [3.496, 2.42, 22.975], [1.808, 2.486, 19.571], [3.583, 1.378, 19.32], [7.114, 0.265, 14.594], [1.498, 7.677, 19.605], [3.498, 3.889, 21.584], [6.997, 3.888, 21.593], [5.262, 4.108, 18.06], [1.754, 6.376, 23.357], [5.174, 7.735, 19.342], [-0.006, 3.892, 21.596], [6.994, 2.415, 22.979], [8.686, 2.47, 15.922], [5.265, 0.014, 19.732], [8.744, 6.375, 23.364], [3.383, 6.667, 19.287], [0.232, 1.246, 19.09], [0.254, 9.83, 18.193], [6.808, 0.138, 17.622], [1.602, 5.161, 19.73], [1.748, 3.568, 23.405], [6.999, 1.163, 21.393], [5.122, 9.01, 17.742], [3.503, 6.417, 21.399], [-0.013, 1.166, 21.398], [6.624, 5.604, 17.668], [5.248, 5.006, 21.881], [-0.008, 9.138, 21.599], [6.998, 6.416, 21.402], [5.456, 1.646, 15.893], [3.494, 9.137, 21.592], [8.743, 3.567, 23.413], [6.599, 6.624, 15.823], [1.746, 3.907, 18.117], [3.496, 7.668, 22.986], [3.372, 1.44, 16.094], [-0.005, 7.671, 22.992], [8.745, 5.008, 21.889], [1.98, -0.016, 19.755], [5.246, 1.124, 23.345], [6.995, 7.668, 22.989], [3.494, 1.162, 21.393], [8.742, 0.403, 19.504], [6.997, 9.135, 21.594], [5.246, 6.373, 23.358], [8.745, 9.294, 17.947], [-0.007, 2.42, 22.983], [3.728, 0.188, 17.632], [5.246, 10.251, 21.876], [-0.003, 6.418, 21.407], [8.743, 8.819, 23.417], [1.743, 10.255, 21.882], [5.242, 3.565, 23.406], [7.039, 6.713, 19.316], [5.274, 5.248, 19.768], [3.968, 0.027, 14.665], [10.028, 3.062, 18.29], [1.743, 1.128, 23.35], [8.743, 10.255, 21.882], [6.823, 1.338, 19.294], [1.748, 5.008, 21.883], [5.337, 4.56, 15.842], [8.741, 1.124, 23.356], [1.185, 1.623, 17.059], [7.084, 8.105, 17.762], [1.779, 9.112, 18.649], [7.368, 1.129, 16.152], [10.212, 1.433, 15.96], [2.368, 0.531, 12.83], [0.11, 6.773, 14.896], [5.492, 0.937, 14.126], [3.17, 8.278, 17.973], [7.572, 9.192, 12.433], [3.532, 2.776, 17.695], [8.109, 9.326, 14.116], [8.661, 3.662, 17.256], [4.357, 4.122, 14.279], [8.818, 7.952, 19.63], [9.793, 7.499, 17.357], [7.189, 2.962, 18.021], [3.43, 5.221, 17.913], [9.867, 9.344, 14.247], [8.709, 5.343, 19.68], [3.33, 9.428, 13.05], [8.791, 5.227, 16.293], [2.95, 3.235, 15.149]]}, "run_times": ["melt and quench of 2 cells with the learned potential PET-MAD, 64 runs (165 atoms): 1,908 to 4,987 s each on 4 vCPUs (AMD EPYC, Intel Xeon).", "r²SCAN relaxation, 128 runs (165 atoms): 108 to 736 s each on 16 vCPUs (AMD EPYC, Intel Xeon).", "HSE06 single point, 4 runs (165 atoms): 373 to 729 s each on 16 vCPUs (AMD EPYC, Intel Xeon)."]}